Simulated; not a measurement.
{"material": "amorphous SiO₂/largely crystalline HfO₂ with an oxide layer of 50% Ba and 50% Y", "family": "dipole layers between amorphous silica and largely crystalline hafnia", "design": {"dopant": "Y", "codopant": "Ba", "share": 50}, "added_cations_1e14_per_cm2": {"Ba": 3.63, "Y": 3.63}, "method": "Learned potentials made this structure. NEP89 quenched the two films, and PET-MAD relaxed them, and then, with every mass set to 25 u, melted the middle of the stack at 5000 K, held it at 3200 K for 4.5 ps, cooled it to 1400 K in 9 ps and then to 100 K, and relaxed it. r²SCAN at 500 eV (PAW, Γ point, dipole correction) then relaxed it for up to 12 steps, towards 0.12 eV/Å. Atoms tagged 0 stayed where the potentials put them, and those tagged 2 moved as one body. The undoped stacks' and crystalline oxides' values were calculated beforehand in the DFT code, with the same PAW files. A threshold shift is the vacuum step of a blank, which is the same stack with a layer of HfO₂, less this stack's.", "check_against_measurements": "This method missed its check: for six elements, differences between mean shifts were 0.32 V off, where 0.25 was allowed and predicting no change gives 0.44. That supports a large change's direction, and not its size. The other quantities are unchecked. No measured shift was compared for Ba. Measured with Y alone, in other stacks: −0.14 V for 0.1 nm of its oxide, and −0.22 V for 0.7 nm (Zheng et al., IEEE Transactions on Electron Devices, 2022).", "limits": "There is no silicon channel, gate metal or fixed charge, and the layer was put at the interface by hand. The potentials have no explicit long-range electrostatics. PET-MAD's energies favour large dipoles more than r²SCAN's do, so it probably exaggerates differences between layers. The slab's free faces can set its gap. The melt's height is fixed by an assumed volume for each oxide, which the added thickness mostly repeats.", "note": "This is one small glass. Its step scatters from glass to glass by 0.6 to 1.2 V, depending on the layer, so only the mean of many is a prediction. A state's shares are as the DFT code divides it among the atoms, and another division would give other shares.", "zero_of_the_shifts": "The blank only adds HfO₂ to HfO₂, which should shift nothing, yet its vacuum step lies 0.26 ± 0.05 V from that of the stack with no layer, for an unknown cause. So the zero of these shifts is unsure by about that much, and those from the blank were mostly more negative than the measured ones.", "threshold_shift_of_all_cells_V": {"mean": -1.091, "standard_error": 0.063, "cells": 128, "mean_from_the_stack_with_no_layer": -0.827}, "r2SCAN": {"vacuum_step_hafnia_less_silica_eV": -0.443, "slab_gap_eV": 4.35, "highest_filled_state_shares": {"Si": 0.0, "O": 0.95, "Hf": 0.03, "Y": 0.01, "Ba": 0.01}, "lowest_empty_state_shares": {"Si": 0.08, "O": 0.63, "Hf": 0.14, "Y": 0.03, "Ba": 0.13}, "threshold_shift_V": -1.03, "largest_force_left_eV_per_angstrom": 0.554, "dopants": {"Ba": {"effective_coordination_number": 5.79, "oxygen_bond_angstrom": 2.738, "share_of_its_oxygens_on_Si": 0.67, "share_of_its_oxygens_on_Hf": 0.48}, "Y": {"effective_coordination_number": 5.98, "oxygen_bond_angstrom": 2.314, "share_of_its_oxygens_on_Si": 0.18, "share_of_its_oxygens_on_Hf": 0.86}}, "Si_O_Si_bridges": 43, "oxygens_on_one_Si": 10, "O_O_bonds": 0}, "structure_from_the_learned_potentials": {"cell_angstrom": [10.5, 10.5, 29.0], "elements": "Si Si O O O O O Si O O Si O O O Si O O O Si O O Si Si O O O O Si O O O O Si O Si O Si O Si O O O O O Si O Si Si Si O O Si Si O O O O O O Si O O O O O Si O Si Si O Si O O O O Hf O Hf Hf Hf O O O O O O Hf Hf Hf O O O Hf Hf Hf O O O O O Hf O O O O Hf Hf O O Hf O Hf O O O Hf Hf O O O Hf Hf O O Hf O Hf Hf O Hf O Hf O O O O O O O O O O O O Y O Ba O O Y O O Y Y O O Ba Ba Ba O O O", "tags": "000111010100000011001001000110110001111011011111100000000101101100010110222122122112112112122112112122221111222212121212121111222122111111112222111111111111111111", "positions_angstrom": [[7.484, 8.54, 6.053], [7.099, 0.85, 6.042], [1.597, 6.34, 5.711], [5.485, 0.233, 12.078], [5.402, 4.801, 12.04], [8.371, 9.388, 11.436], [4.735, 9.194, 8.72], [1.578, 7.987, 10.948], [6.748, 2.186, 5.175], [10.492, 0.597, 10.927], [2.865, 2.581, 6.178], [6.34, 3.605, 7.286], [8.898, 7.745, 6.1], [1.711, 3.65, 5.742], [1.023, 4.974, 6.352], [5.766, 0.5, 6.942], [3.114, 4.202, 13.148], [8.617, 5.218, 12.288], [5.43, 6.338, 5.817], [4.28, 2.982, 5.538], [6.141, 2.528, 10.932], [6.027, 9.98, 8.192], [9.657, 0.68, 7.872], [9.991, 3.079, 11.302], [5.428, 6.012, 7.432], [2.886, 7.628, 7.668], [1.308, 4.886, 7.955], [4.597, 4.777, 13.503], [1.751, 6.565, 10.104], [9.919, 5.189, 6.161], [6.483, 0.282, 9.544], [0.731, 5.177, 12.548], [6.574, 5.019, 8.069], [10.076, 2.051, 8.666], [5.82, 3.424, 5.745], [1.756, 2.416, 10.12], [5.559, 1.019, 10.664], [6.479, 1.217, 14.504], [1.616, 4.445, 13.741], [6.456, 7.503, 5.387], [4.071, 1.232, 9.994], [10.087, 5.247, 10.048], [7.07, 8.876, 7.601], [1.723, 8.188, 12.515], [5.465, 3.98, 10.649], [6.421, 4.888, 9.673], [9.959, 4.723, 11.583], [5.547, 0.142, 13.761], [9.597, 9.727, 10.505], [3.097, 2.569, 7.778], [2.08, 8.963, 5.582], [1.762, 10.338, 6.412], [2.645, 7.499, 6.063], [8.332, 1.097, 7.062], [2.472, 10.2, 7.856], [7.482, 9.965, 5.242], [10.321, 6.966, 8.111], [2.653, 8.912, 10.119], [4.007, 6.961, 5.374], [0.676, 5.936, 9.068], [4.06, 0.531, 14.34], [2.395, 1.121, 5.657], [9.298, 10.033, 8.93], [4.027, 3.797, 9.926], [0.201, 0.15, 6.742], [9.241, 6.435, 6.99], [7.943, 5.784, 7.682], [0.166, 2.072, 10.212], [3.154, 8.936, 8.59], [0.085, 8.451, 10.508], [3.205, 2.489, 9.39], [5.884, 4.93, 5.089], [5.621, 4.191, 21.894], [5.624, 7.691, 21.888], [8.149, 0.697, 22.088], [0.446, 7.609, 19.752], [8.146, 7.696, 22.085], [4.365, 0.691, 23.472], [8.044, 9.537, 18.455], [9.614, 4.193, 23.484], [2.895, 7.688, 22.079], [4.444, 9.295, 19.473], [4.275, 2.432, 19.921], [0.374, 0.704, 21.89], [1.52, 5.872, 20.267], [9.6, 9.196, 19.671], [4.366, 4.189, 23.477], [8.105, 2.44, 18.764], [5.359, 0.679, 19.687], [5.655, 2.443, 23.851], [9.66, 6.106, 19.232], [0.37, 4.191, 21.901], [9.615, 7.694, 23.472], [0.234, 0.657, 19.836], [0.143, 4.277, 19.706], [3.215, 2.437, 23.906], [1.444, 4.212, 18.077], [4.144, 3.973, 17.928], [0.406, 9.446, 23.835], [9.07, 9.286, 16.708], [1.783, 9.442, 22.367], [0.372, 7.69, 21.89], [2.899, 0.694, 22.081], [3.216, 9.439, 23.893], [4.043, 7.71, 16.746], [2.8, 2.48, 18.41], [5.439, 4.233, 19.634], [2.427, 2.541, 16.343], [8.465, 5.949, 23.905], [9.618, 0.695, 23.475], [5.625, 0.701, 21.892], [1.779, 2.441, 22.38], [0.804, 3.119, 14.144], [5.654, 9.442, 23.839], [4.405, 6.144, 19.355], [7.031, 5.944, 22.377], [10.388, 0.287, 16.556], [8.146, 4.194, 22.097], [9.564, 5.12, 15.819], [3.216, 5.944, 23.903], [5.731, 7.625, 19.784], [7.033, 9.446, 22.376], [1.536, 7.653, 18.062], [6.816, 0.749, 18.261], [5.42, 7.511, 15.319], [6.755, 2.465, 20.266], [4.363, 7.688, 23.467], [1.778, 5.938, 22.379], [8.467, 9.444, 23.903], [0.422, 3.695, 16.223], [0.405, 5.946, 23.851], [7.031, 2.445, 22.382], [7.045, 7.774, 18.246], [9.306, 0.806, 18.361], [9.483, 3.763, 18.009], [6.84, 9.509, 20.261], [6.75, 5.868, 20.28], [9.508, 2.515, 20.208], [1.582, 9.503, 20.208], [1.529, 2.4, 20.097], [8.467, 2.444, 23.911], [5.654, 5.942, 23.844], [0.407, 2.441, 23.854], [2.895, 4.19, 22.094], [2.899, 9.42, 17.986], [1.722, 5.258, 15.175], [0.292, 7.443, 14.743], [9.766, 2.024, 15.886], [4.1, 0.92, 17.843], [8.155, 5.731, 17.507], [1.335, 0.619, 18.061], [6.85, 4.02, 18.162], [4.528, 2.131, 15.809], [2.964, 5.908, 17.77], [5.302, 3.817, 14.57], [1.08, 9.856, 15.332], [7.088, 7.367, 11.833], [8.015, 3.334, 14.148], [1.81, 0.467, 13.188], [6.957, 6.498, 15.753], [4.632, 6.338, 13.935], [5.891, 9.058, 14.088]]}, "structure_after_r2SCAN": {"cell_angstrom": [10.5, 10.5, 29.0], "elements": "Si Si O O O O O Si O O Si O O O Si O O O Si O O Si Si O O O O Si O O O O Si O Si O Si O Si O O O O O Si O Si Si Si O O Si Si O O O O O O Si O O O O O Si O Si Si O Si O O O O Hf O Hf Hf Hf O O O O O O Hf Hf Hf O O O Hf Hf Hf O O O O O Hf O O O O Hf Hf O O Hf O Hf O O O Hf Hf O O O Hf Hf O O Hf O Hf Hf O Hf O Hf O O O O O O O O O O O O Y O Ba O O Y O O Y Y O O Ba Ba Ba O O O", "tags": "000111010100000011001001000110110001111011011111100000000101101100010110222122122112112112122112112122221111222212121212121111222122111111112222111111111111111111", "positions_angstrom": [[7.484, 8.54, 6.053], [7.099, 0.85, 6.042], [1.597, 6.34, 5.711], [5.53, 0.036, 11.958], [5.429, 4.852, 11.934], [8.407, 9.369, 11.433], [4.735, 9.194, 8.72], [1.586, 7.915, 10.911], [6.748, 2.186, 5.175], [10.514, 0.578, 10.894], [2.865, 2.581, 6.178], [6.34, 3.605, 7.286], [8.898, 7.745, 6.1], [1.711, 3.65, 5.742], [1.023, 4.974, 6.352], [5.766, 0.5, 6.942], [3.081, 4.125, 12.644], [8.528, 5.243, 12.082], [5.43, 6.338, 5.817], [4.28, 2.982, 5.538], [6.085, 2.483, 10.996], [6.027, 9.98, 8.192], [9.657, 0.68, 7.872], [9.801, 3.045, 11.176], [5.428, 6.012, 7.432], [2.886, 7.628, 7.668], [1.308, 4.886, 7.955], [4.477, 4.649, 13.289], [1.737, 6.509, 10.064], [9.919, 5.189, 6.161], [6.486, 0.326, 9.499], [0.634, 5.101, 12.329], [6.574, 5.019, 8.069], [10.076, 2.051, 8.666], [5.82, 3.424, 5.745], [1.728, 2.463, 10.115], [5.53, 0.962, 10.647], [6.45, 0.882, 14.408], [1.608, 4.174, 13.297], [6.456, 7.503, 5.387], [4.035, 1.218, 10.006], [10.019, 5.184, 9.888], [7.07, 8.876, 7.601], [1.712, 7.989, 12.471], [5.469, 3.951, 10.599], [6.474, 4.823, 9.655], [9.842, 4.683, 11.406], [5.547, -0.197, 13.63], [9.615, 9.708, 10.486], [3.097, 2.569, 7.778], [2.08, 8.963, 5.582], [1.762, 10.338, 6.412], [2.645, 7.499, 6.063], [8.332, 1.097, 7.062], [2.472, 10.2, 7.856], [7.482, 9.965, 5.242], [10.321, 6.966, 8.111], [2.68, 8.859, 10.12], [4.007, 6.961, 5.374], [0.66, 5.917, 9.036], [4.056, 0.141, 14.15], [2.395, 1.121, 5.657], [9.292, 10.024, 8.914], [4.055, 3.787, 9.848], [0.201, 0.15, 6.742], [9.241, 6.435, 6.99], [7.943, 5.784, 7.682], [0.147, 2.057, 10.206], [3.154, 8.936, 8.59], [0.123, 8.451, 10.454], [3.182, 2.486, 9.39], [5.884, 4.93, 5.089], [5.248, 3.516, 21.032], [5.25, 7.017, 21.026], [7.776, 0.023, 21.227], [0.038, 6.938, 18.907], [7.773, 7.021, 21.224], [3.991, 0.016, 22.61], [7.628, 8.9, 17.6], [9.241, 3.519, 22.622], [2.521, 7.014, 21.217], [3.99, 8.679, 18.844], [3.879, 1.79, 19.196], [0.001, 0.03, 21.028], [1.124, 5.214, 19.398], [9.187, 8.535, 18.791], [3.993, 3.515, 22.615], [7.685, 1.753, 17.925], [4.937, 0.002, 18.908], [5.281, 1.769, 22.99], [9.267, 5.416, 18.396], [-0.003, 3.517, 21.039], [9.242, 7.02, 22.611], [-0.222, -0.002, 19.032], [-0.254, 3.581, 18.902], [2.842, 1.762, 23.044], [1.087, 3.5, 17.354], [3.786, 3.304, 17.192], [0.033, 8.771, 22.973], [8.747, 8.579, 15.876], [1.41, 8.767, 21.506], [-0.001, 7.016, 21.028], [2.525, 0.02, 21.219], [2.843, 8.765, 23.031], [3.933, 7.107, 16.559], [2.401, 1.795, 17.715], [5.065, 3.581, 18.848], [2.19, 1.89, 15.629], [8.092, 5.275, 23.043], [9.245, 0.021, 22.613], [5.252, 0.027, 21.03], [1.406, 1.767, 21.518], [0.874, 2.761, 13.44], [5.281, 8.768, 22.977], [3.945, 5.378, 18.76], [6.658, 5.269, 21.515], [10.043, -0.38, 15.835], [7.773, 3.52, 21.236], [9.394, 4.43, 15.068], [2.843, 5.27, 23.041], [5.172, 6.974, 18.864], [6.66, 8.771, 21.514], [1.101, 6.96, 17.202], [6.377, 0.086, 17.419], [5.478, 7.151, 15.208], [6.37, 1.811, 19.428], [3.99, 7.014, 22.605], [1.405, 5.264, 21.518], [8.094, 8.77, 23.042], [0.262, 2.998, 15.464], [0.032, 5.272, 22.989], [6.657, 1.771, 21.52], [6.497, 7.221, 17.21], [8.871, 0.134, 17.484], [9.103, 3.025, 17.173], [6.476, 8.783, 19.368], [6.388, 5.24, 19.326], [9.087, 1.806, 19.375], [1.155, 8.818, 19.336], [1.11, 1.76, 19.354], [8.094, 1.769, 23.049], [5.281, 5.268, 22.982], [0.033, 1.766, 22.992], [2.522, 3.516, 21.233], [2.429, 8.799, 17.212], [1.652, 4.755, 14.835], [0.033, 6.892, 14.371], [9.756, 1.302, 14.9], [3.689, 0.241, 17.202], [7.885, 4.943, 16.704], [0.914, 0.125, 17.356], [6.426, 3.258, 17.232], [4.56, 1.848, 15.514], [2.57, 5.261, 17.047], [5.135, 3.473, 14.149], [1.059, 9.169, 15.127], [7.004, 7.33, 11.804], [7.762, 2.977, 13.443], [1.796, 0.222, 13.155], [6.843, 5.818, 14.962], [4.339, 6.103, 13.939], [5.896, 8.716, 13.931]]}, "run_times": ["melt and quench of 2 cells with the learned potential PET-MAD, 64 runs (162 atoms): 2,029 to 4,530 s each on 4 vCPUs (AMD EPYC, Intel Xeon).", "r²SCAN relaxation, 128 runs (162 atoms): 105 to 1,453 s each on 16 vCPUs (AMD EPYC, Intel Xeon).", "HSE06 single point, 4 runs (162 atoms): 361 to 460 s each on 16 vCPUs (AMD EPYC)."]}